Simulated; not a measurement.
{"material": "amorphous SiO₂/largely crystalline HfO₂ with an oxide layer of 75% Dy and 25% Gd", "family": "dipole layers between amorphous silica and largely crystalline hafnia", "design": {"dopant": "Gd", "codopant": "Dy", "share": 75}, "added_cations_1e14_per_cm2": {"Dy": 5.44, "Gd": 1.81}, "method": "Learned potentials made this structure. NEP89 quenched the two films, and PET-MAD relaxed them, and then, with every mass set to 25 u, melted the middle of the stack at 5000 K, held it at 3200 K for 4.5 ps, cooled it to 1400 K in 9 ps and then to 100 K, and relaxed it. r²SCAN in VASP at 420 eV (PAW, Γ point, dipole correction) then relaxed it for up to 12 steps, towards 0.12 eV/Å. Atoms tagged 0 stayed where the potentials put them, and those tagged 2 moved as one body. A threshold shift is the vacuum step of a blank, which is the same stack with a layer of HfO₂, less this stack's. The learned potential is poor for open 4f shells, so it melted Y in place of Dy, and only the DFT relaxation tells the two apart. There Dy is trivalent, with its 4f electrons held in the core, so their levels are left out of the gap. The learned potential is poor for open 4f shells, so it melted Y in place of Gd, and only the DFT relaxation tells the two apart. There Gd is trivalent, with its 4f electrons held in the core, so their levels are left out of the gap. Our DFT code has no PAW file of Eu, Gd or Yb with 4f in the core, so VASP calculated these cells. The undoped ones are our DFT code's.", "check_against_measurements": "This method missed its check: for six elements, differences between mean shifts were 0.32 V off, where 0.25 was allowed and predicting no change gives 0.44. That supports a large change's direction, and not its size. The other quantities are unchecked. Measured with Dy alone, in other stacks: about −0.25 V from a 1 nm cap, of which an unknown share reached the interface (Van Elshocht et al., Journal of Vacuum Science and Technology B 27, 209, 2009). Measured with Gd alone, in other stacks: about −0.35 V from a cap of unknown dose, though +0.11 V without the gate's silicon overlayer (Caraveo-Frescas et al., Applied Physics Letters, 2012).", "limits": "There is no silicon channel, gate metal or fixed charge, and the layer was put at the interface by hand. The potentials have no explicit long-range electrostatics. PET-MAD's energies favour large dipoles more than r²SCAN's do, so it probably exaggerates differences between layers. The slab's free faces can set its gap. The melt's height is fixed by an assumed volume for each oxide, which the added thickness mostly repeats.", "note": "This is one small glass. Its step scatters from glass to glass by 0.6 to 1.2 V, depending on the layer, so only the mean of many is a prediction. A state's shares are of its weight inside VASP's PAW spheres, and another division would give other shares.", "caution": "Some of these results are doubtful; see the notes after them.", "zero_of_the_shifts": "The blank only adds HfO₂ to HfO₂, which should shift nothing, yet its vacuum step lies 0.26 ± 0.05 V from that of the stack with no layer, for an unknown cause. So the zero of these shifts is unsure by about that much, and those from the blank were mostly more negative than the measured ones.", "threshold_shift_of_all_cells_V": {"mean": -0.451, "standard_error": 0.075, "cells": 128, "mean_from_the_stack_with_no_layer": -0.186}, "r2SCAN": {"vacuum_step_hafnia_less_silica_eV": -0.549, "slab_gap_eV": 4.069, "highest_filled_state_shares": {"O": 0.95, "Si": 0.0, "Hf": 0.05, "Dy": 0.0, "Gd": 0.0}, "lowest_empty_state_shares": {"O": 0.18, "Si": 0.01, "Hf": 0.57, "Dy": 0.09, "Gd": 0.15}, "threshold_shift_V": -0.865, "largest_force_left_eV_per_angstrom": 0.104, "dopants": {"Dy": {"effective_coordination_number": 5.3, "oxygen_bond_angstrom": 2.253, "share_of_its_oxygens_on_Si": 0.27, "share_of_its_oxygens_on_Hf": 0.73}, "Gd": {"effective_coordination_number": 5.72, "oxygen_bond_angstrom": 2.325, "share_of_its_oxygens_on_Si": 0.17, "share_of_its_oxygens_on_Hf": 0.92}}, "Si_O_Si_bridges": 43, "oxygens_on_one_Si": 10, "O_O_bonds": 0}, "structure_from_the_learned_potentials": {"cell_angstrom": [10.5, 10.5, 29.0], "elements": "O O O O O Si Si O Si Si Si O Si Si O O O Si O Si Si O O Si Si Si O O O O O Si O O O O O O O O Si O O O Si O O O O O O O O Si O O O Si Si O Si Si Si O Si O Si O O O O O Hf O O O Hf O Hf O O O O O O O Hf O O O Hf Hf O O O O Hf O O O O O O Hf Hf O Hf O Hf O O Hf O O Hf Hf O O Hf O Hf O Hf O Hf O Hf O O Hf O Hf O O Hf O O O O O O O Hf Hf O O Dy O Dy O O O O Gd O Gd O Dy O Dy O Dy Dy O", "tags": "10101100000011110010110100110001001100111010000101011100101101001011011021122222121211221221222121211111111222211122211221121112221212122121121111111111111111111111", "positions_angstrom": [[6.334, 8.125, 12.091], [6.463, 9.793, 5.131], [8.745, 6.409, 12.124], [7.145, 3.904, 5.512], [5.789, 5.154, 12.477], [9.466, 0.728, 8.959], [5.062, 9.721, 5.969], [4.737, 3.018, 6.055], [2.286, 0.317, 6.049], [1.471, 7.931, 7.318], [6.609, 5.971, 8.404], [3.157, 4.156, 7.785], [2.668, 6.943, 11.049], [8.625, 6.165, 10.552], [1.311, 8.159, 8.864], [4.086, 7.568, 10.474], [5.326, 6.929, 8.03], [5.747, 4.28, 6.247], [10.402, 9.262, 13.488], [3.699, 2.698, 7.245], [0.26, 8.451, 10.023], [5.105, 3.409, 10.667], [3.79, 0.089, 5.413], [5.261, 3.698, 12.264], [8.681, 3.822, 6.08], [6.807, 9.943, 8.399], [10.192, 10.002, 9.832], [2.172, 0.377, 13.089], [4.597, 8.189, 5.86], [6.177, 4.528, 7.798], [0.676, 4.201, 8.424], [4.031, 2.396, 10.017], [8.748, 3.639, 7.7], [8.982, 10.395, 5.192], [1.305, 7.97, 11.231], [7.08, 6.12, 9.951], [1.889, 9.407, 6.761], [8.011, 6.479, 7.684], [9.807, 2.179, 9.618], [7.828, 0.566, 9.012], [2.159, 4.376, 9.073], [4.516, 2.015, 8.464], [2.91, 6.554, 12.606], [9.978, 0.842, 7.408], [9.97, 1.032, 5.792], [5.452, 10.163, 7.508], [8.366, 7.775, 5.369], [2.549, 3.081, 9.984], [2.732, 6.909, 7.066], [9.439, 7.509, 9.971], [0.962, 0.732, 5.185], [4.687, 0.725, 13.864], [3.878, 1.229, 11.139], [0.936, 10.366, 14.111], [9.45, 2.54, 5.433], [2.49, 1.681, 6.922], [5.477, 2.551, 15.549], [7.912, 9.303, 5.71], [6.066, 1.678, 14.237], [6.121, 9.272, 9.764], [9.066, 6.73, 6.424], [5.242, 8.618, 10.987], [4.341, 6.862, 6.72], [4.889, 5.607, 5.815], [3.705, 0.395, 12.509], [9.337, 5.275, 5.742], [9.738, 3.681, 8.978], [6.279, 2.572, 12.907], [0.046, 7.358, 6.754], [2.31, 5.716, 9.995], [9.282, 4.752, 10.097], [7.828, 9.237, 7.344], [9.604, 9.394, 22.329], [4.119, 5.92, 20.261], [7.437, 1.03, 14.7], [0.217, 0.645, 22.049], [6.936, 7.644, 23.42], [5.785, 2.394, 23.859], [4.345, 2.392, 22.339], [2.976, 9.386, 23.801], [9.383, 9.51, 20.172], [0.532, 5.895, 23.865], [0.246, 3.329, 16.672], [5.785, 5.898, 23.859], [4.245, 7.485, 18.152], [4.412, 0.553, 18.067], [6.937, 4.145, 23.425], [2.975, 5.889, 23.813], [1.822, 5.446, 18.59], [0.218, 4.143, 22.052], [9.602, 2.395, 22.332], [5.694, 6.265, 19.056], [2.939, 0.643, 21.854], [5.465, 4.142, 22.043], [2.976, 2.385, 23.818], [3.803, 7.571, 15.045], [9.603, 5.895, 22.328], [4.228, 2.26, 20.232], [0.533, 2.392, 23.869], [7.831, 2.828, 17.806], [4.024, 9.368, 20.081], [3.837, 3.4, 13.085], [8.826, 7.988, 17.414], [3.179, 0.719, 19.59], [3.691, 6.296, 16.579], [2.283, 4.949, 15.586], [5.634, 9.451, 18.495], [5.466, 7.641, 22.034], [4.348, 5.891, 22.338], [2.942, 7.63, 21.853], [8.224, 2.398, 23.797], [8.991, 7.672, 19.438], [0.488, 7.914, 18.992], [6.677, 4.548, 19.289], [1.685, 7.64, 23.438], [1.683, 4.14, 23.445], [8.193, 4.144, 21.84], [1.977, 10.265, 17.822], [8.271, 6.394, 16.125], [8.192, 0.649, 21.84], [6.933, 0.645, 23.422], [9.379, 5.874, 20.254], [1.209, 1.616, 17.147], [8.224, 9.395, 23.79], [0.653, 5.315, 16.977], [2.808, 1.883, 15.936], [8.775, 0.731, 19.394], [2.94, 4.132, 21.861], [0.534, 9.392, 23.866], [4.35, 9.391, 22.331], [6.842, 7.844, 19.345], [1.685, 0.64, 23.44], [9.834, 0.706, 17.622], [0.221, 7.645, 22.044], [8.588, 4.177, 19.446], [5.785, 9.394, 23.852], [8.225, 5.898, 23.792], [1.881, 2.221, 18.914], [8.195, 7.642, 21.837], [9.286, 5.336, 17.828], [9.423, 2.484, 20.143], [5.463, 0.644, 22.037], [3.612, 3.515, 15.008], [6.323, 4.009, 16.968], [4.448, 4.611, 17.818], [7.828, 4.368, 15.653], [1.662, 7.288, 14.302], [7.401, 7.341, 14.604], [3.798, 10.245, 16.056], [4.251, 9.472, 12.009], [5.58, 9.282, 16.593], [1.768, 9.408, 15.175], [0.236, 1.01, 15.031], [8.858, 2.245, 15.909], [10.218, 6.451, 15.417], [2.516, 7.498, 19.636], [4.882, 5.084, 15.31], [3.124, 4.006, 19.577], [7.021, 0.243, 18.923], [8.388, 8.264, 12.982], [6.492, 6.081, 17.154], [0.373, 8.878, 17.082], [5.367, 6.761, 13.689], [1.806, 7.176, 16.673]]}, "structure_after_r2SCAN": {"cell_angstrom": [10.5, 10.5, 29.0], "elements": "O O O O O Si Si O Si Si Si O Si Si O O O Si O Si Si O O Si Si Si O O O O O Si O O O O O O O O Si O O O Si O O O O O O O O Si O O O Si Si O Si Si Si O Si O Si O O O O O Hf O O O Hf O Hf O O O O O O O Hf O O O Hf Hf O O O O Hf O O O O O O Hf Hf O Hf O Hf O O Hf O O Hf Hf O O Hf O Hf O Hf O Hf O Hf O O Hf O Hf O O Hf O O O O O O O Hf Hf O O Dy O Dy O O O O Gd O Gd O Dy O Dy O Dy Dy O", "tags": "10101100000011110010110100110001001100111010000101011100101101001011011021122222121211221221222121211111111222211122211221121112221212122121121111111111111111111111", "positions_angstrom": [[6.21, 8.097, 11.993], [6.463, 9.793, 5.131], [8.716, 6.439, 12.118], [7.145, 3.904, 5.512], [5.908, 5.077, 12.458], [9.471, 0.731, 8.962], [5.062, 9.721, 5.969], [4.737, 3.018, 6.055], [2.286, 0.317, 6.049], [1.471, 7.931, 7.318], [6.609, 5.971, 8.404], [3.157, 4.156, 7.785], [2.667, 6.92, 10.953], [8.614, 6.165, 10.557], [1.292, 8.164, 8.866], [4.03, 7.563, 10.295], [5.326, 6.929, 8.03], [5.747, 4.28, 6.247], [10.168, 9.427, 13.097], [3.699, 2.698, 7.245], [0.243, 8.454, 10.036], [5.111, 3.455, 10.568], [3.79, 0.089, 5.413], [5.305, 3.664, 12.171], [8.681, 3.822, 6.08], [6.807, 9.943, 8.399], [10.204, 10.01, 9.815], [2.06, 0.391, 12.858], [4.597, 8.189, 5.86], [6.177, 4.528, 7.798], [0.676, 4.201, 8.424], [4.032, 2.418, 9.987], [8.748, 3.639, 7.7], [8.982, 10.395, 5.192], [1.304, 7.923, 11.227], [7.077, 6.113, 9.944], [1.889, 9.407, 6.761], [8.011, 6.479, 7.684], [9.808, 2.183, 9.621], [7.831, 0.562, 9.014], [2.15, 4.362, 9.055], [4.516, 2.015, 8.464], [2.996, 6.481, 12.469], [9.978, 0.842, 7.408], [9.97, 1.032, 5.792], [5.452, 10.163, 7.508], [8.366, 7.775, 5.369], [2.538, 3.08, 9.978], [2.732, 6.909, 7.066], [9.416, 7.523, 9.969], [0.962, 0.732, 5.185], [4.581, 0.636, 13.715], [3.907, 1.212, 11.039], [0.795, 10.345, 13.816], [9.45, 2.54, 5.433], [2.49, 1.681, 6.922], [5.412, 2.502, 15.336], [7.912, 9.303, 5.71], [5.974, 1.558, 14.074], [6.106, 9.27, 9.73], [9.066, 6.73, 6.424], [5.152, 8.602, 10.881], [4.341, 6.862, 6.72], [4.889, 5.607, 5.815], [3.609, 0.359, 12.359], [9.337, 5.275, 5.742], [9.738, 3.685, 8.979], [6.236, 2.43, 12.736], [0.046, 7.358, 6.754], [2.262, 5.715, 9.925], [9.288, 4.761, 10.093], [7.828, 9.237, 7.344], [9.523, 9.332, 21.984], [4.034, 5.86, 19.935], [7.32, 0.838, 14.507], [0.136, 0.582, 21.705], [6.855, 7.581, 23.075], [5.704, 2.332, 23.514], [4.264, 2.33, 21.995], [2.895, 9.323, 23.457], [9.308, 9.446, 19.847], [0.451, 5.832, 23.52], [0.195, 3.26, 16.408], [5.704, 5.835, 23.514], [4.194, 7.437, 17.834], [4.334, 0.443, 17.737], [6.856, 4.082, 23.08], [2.894, 5.826, 23.468], [1.847, 5.404, 18.164], [0.137, 4.08, 21.708], [9.521, 2.332, 21.987], [5.616, 6.208, 18.747], [2.858, 0.58, 21.509], [5.384, 4.08, 21.698], [2.895, 2.322, 23.473], [3.682, 7.534, 14.885], [9.522, 5.832, 21.983], [4.172, 2.188, 19.896], [0.452, 2.329, 23.524], [7.752, 2.749, 17.563], [3.978, 9.316, 19.772], [3.842, 3.366, 12.919], [8.714, 7.906, 17.122], [3.13, 0.654, 19.264], [3.523, 6.198, 16.363], [2.162, 4.893, 15.269], [5.575, 9.37, 18.142], [5.385, 7.578, 21.689], [4.267, 5.828, 21.994], [2.861, 7.568, 21.509], [8.143, 2.336, 23.452], [8.881, 7.612, 19.148], [0.36, 7.813, 18.658], [6.604, 4.511, 18.984], [1.604, 7.577, 23.094], [1.602, 4.077, 23.1], [8.111, 4.082, 21.495], [1.903, 10.163, 17.504], [8.182, 6.316, 15.864], [8.111, 0.586, 21.495], [6.852, 0.582, 23.078], [9.286, 5.807, 19.93], [1.129, 1.541, 16.864], [8.143, 9.332, 23.445], [0.539, 5.25, 16.666], [2.732, 1.799, 15.678], [8.677, 0.671, 19.114], [2.859, 4.07, 21.516], [0.453, 9.33, 23.521], [4.268, 9.328, 21.986], [6.756, 7.773, 19.031], [1.604, 0.578, 23.096], [9.772, 0.629, 17.371], [0.14, 7.582, 21.7], [8.496, 4.102, 19.162], [5.704, 9.332, 23.508], [8.143, 5.836, 23.447], [1.823, 2.132, 18.62], [8.114, 7.58, 21.492], [9.206, 5.24, 17.534], [9.358, 2.423, 19.835], [5.382, 0.582, 21.693], [3.525, 3.45, 14.812], [6.259, 3.945, 16.722], [4.372, 4.533, 17.54], [7.734, 4.286, 15.393], [1.585, 7.158, 14.064], [7.293, 7.338, 14.437], [3.649, 10.064, 15.782], [4.099, 9.421, 11.853], [5.525, 9.228, 16.247], [1.581, 9.278, 14.807], [0.176, 0.959, 14.827], [8.765, 2.156, 15.64], [10.116, 6.372, 15.139], [2.428, 7.484, 19.306], [4.758, 5.029, 15.113], [3.042, 3.933, 19.264], [6.961, 0.138, 18.587], [8.231, 8.342, 12.854], [6.433, 6.006, 16.882], [0.234, 8.828, 16.783], [5.292, 6.713, 13.576], [1.667, 7.135, 16.377]]}, "notes_on_the_results": {"known_limit": "Where our DFT code holds a lanthanide's 4f shell in the core, it uses pslibrary's PAW files with an added f projector. That projector was set by agreement with VASP, so a repeat in VASP isn't wholly independent. "}, "run_times": ["melt and quench of 2 cells with the learned potential PET-MAD, 64 runs (164 atoms): 3,601 to 6,739 s each on 4 vCPUs (AMD EPYC).", "r²SCAN relaxation in VASP, 128 runs (164 atoms): 1,107 to 6,938 s each on 16 vCPUs (AMD EPYC, Intel Xeon).", "HSE06 single point in VASP, 4 runs (164 atoms): 1,391 to 2,169 s each on 16 vCPUs (AMD EPYC, Intel Xeon)."]}